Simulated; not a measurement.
{"formula": "CuMnTe4O10", "space_group": "P4_2/nbc", "property": "band gap", "method": {"name": "HSE06, without phonons or spin–orbit coupling, but for the values that name the coupling", "program": "dft", "known_error": "In our tests on 44 magnetic insulators of 3d metals, HSE06 missed the measured gap, mostly an edge of absorption, by 0.7 eV on average, and was usually too wide."}, "notes": ["Excitations within a partly filled d shell can absorb light far below this gap.", "That is with the moments along c, and is only an estimate, since a magnet's band edges may be other states in the two methods.", "The remaining notes are on the crystal's structure and ground state.", "r²SCAN+U can choose the wrong magnetic order, or give one to a crystal that really has none."], "caution": "The crystal's structure or ground state is in some doubt; see the notes after the results.", "values": {"band_gap_eV": 3.33, "gap_type": "direct", "valence_top_at": "A", "conduction_bottom_at": "A", "least_direct_gap_eV": 3.33, "band_gap_with_spin_orbit_eV": 3.33, "sizes_of_the_largest_moments_within_atomic_spheres_μB": {"Mn": 4.34, "Cu": 0.77}}, "structure": {"origin_choice": 2, "cell": {"a": 8.799, "c": 12.725}, "sites": [["Cu", "4c", 0.25, 0.25, 0.25], ["Mn", "4a", 0.25, 0.25, 0], ["Te", "16k", 0.0378, 0.5703, 0.1174], ["O", "8j", 0.5477, 0.5477, 0.25], ["O", "16k", 0.0215, 0.1214, 0.9515], ["O", "16k", 0.1152, 0.1705, 0.3619]], "relaxed_in": "r²SCAN+U (U = 1.7 eV on Mn)", "starting_structure": "a calculated one from the Materials Project"}, "ground_state": {"method": "r²SCAN+U", "program": "dft", "energy_above_hull_meV_per_atom": 0, "band_gap_eV": 1.46, "band_gap_with_spin_orbit_eV": 1.45, "magnetic_order": "antiferromagnetic", "kind_of_order_is_decided_in_this_method": false}, "notes_on_the_results": {"notes": ["Spin–orbit coupling doesn't change the gap in r²SCAN+U on this structure, and so is taken not to change HSE06's.", "The remaining notes are on the crystal's structure and ground state.", "The magnetic order is undecided, since the lowest states are too close to rank with confidence."]}, "run_times": {"this_property": ["HSE06 single point with band energies (64 atoms, 4 k-points, bands at 3 k-points, spin-polarised): 75 s on 32 vCPUs (AMD EPYC)."]}}